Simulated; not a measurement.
{"property": "capture of carriers at a defect's level", "host": "β-Ga₂O₃", "formula": "Ga2O3", "space_group": "C2/m", "defect": "In on a site of Ga next to an interstitial Ga", "symbol": "In_Ga–Ga_i", "level": "(+3/+2)", "lies_on": "site 2 of Ga's 2 kinds (6 O at a mean 2.00 Å in the crystal)", "method": "Every value is calculated by DFT, and not measured, in our plane-wave PAW DFT code. Each is under its method's name: the screened hybrid HSE06; DD-r²SCAN, which is r²SCAN with a share of 1/ε∞ = 0.265 of unscreened exact exchange; the middle-range hybrid HISS; or plain r²SCAN, whose gap is too narrow. The cell has 170 sites, on r²SCAN's lattice, with one mean-value k-point and smooth cutoffs centred on 510 eV (HSE06 and HISS) and 540 eV (DD-r²SCAN and r²SCAN). Each charge's start came from a search of many sites, shapes and spins in r²SCAN and HSE06, on an earlier build. HSE06 relaxed those starts. To find two states that a downhill path joins, one charge's structure is then given the other charge and relaxed. Each method relaxed both states at those spins, and followed each along the line through the minima, with closed shells kept unpolarised. Lower electronic states were searched for at both minima's structures, and not at the other points. The points take a looser SCF tolerance than the default, which moved a test's energy by under 0.2 meV. Where the carrier leaves its orbital on the defect, the difference of the two curves is extended as a straight line. Levels have Kumagai and Oba's correction (Phys. Rev. B 89, 195205), and count from that method's own band edges. The ions beyond the cell are added, as a second vibration that a point charge displaces, to the relaxation energies, Huang–Rhys factors, light, barriers and cross-sections. Cross-sections follow Alkauskas, Yan and Van de Walle (Phys. Rev. B 90, 075202), on each method's anharmonic curves. All take HSE06's electron–phonon coupling with the bands within 26 meV of the edge, uncorrected for the cell's charge, and a point charge's Sommerfeld factor at HSE06's harmonic mean mass. That analysis is by our own code. There is no spin–orbit coupling, dispersion term, vibrational entropy or narrowing of the gap by vibrations.", "lab_check": {"result": "This kind missed most of the marks that were set before it was compared with measurements. Only its levels passed. The figures are HSE06's, mostly for Si, Ge and GaN, and no gate oxide or silicon nitride was checked.", "levels": "Passed in HSE06 and DD-r²SCAN, and missed in the other two. 55 of 57 were found, and missed by 0.13 eV on average (10% of the gap), and by up to 0.67. DD-r²SCAN's missed by 0.13, HISS's by 0.18 and r²SCAN's by 0.28. Differences within a host missed by 0.14 eV, which is 90% of their mean size, though those over 0.2 eV had the right sign in 93% of pairs. The only three in oxides (Ga₂O₃ and ZnO) were all about 0.4 eV too shallow (34 to 71% of their depth). HSE06's gaps of GaN and AlN are 8% too narrow, and the other hybrids' 5 to 16% too wide. Oxides' gaps may be further off.", "relaxation_energies": "Missed. 20 were too large by 0.17 eV on average (53% of the measured mean), as an offset and not a factor, and the other hybrids' were larger still. In GaN about 0.07 eV of that comes from how the measured ones are defined. Changes within a host were good to 28%, and those over 0.1 eV had the right sign in 96% of pairs. Ten phonon energies were 37% too low, largely as they leave out the ions beyond the cell.", "light": "Missed. All 16 energies were too low, by 0.45 eV on average (17%; DD-r²SCAN's missed by 12% and HISS's by 11%) and by up to 1.3 in ZnO, though changes over 0.2 eV within a host all had the right sign. Ten widths in GaN were within 11% on average, but their order was unreliable.", "cross_sections": "Missed badly. 30 of 44 got a value. The 16 that release under three times their relaxation energy were off by a median factor of 10, and by up to 10⁵. The other 14 were off by a median factor of about 6,000, and by up to 10¹⁰ or more, nearly all too low, as were all 7 at attractive centres.", "barriers": "Missed. The cross-sections' own had a value for only 11, which missed by 0.02 eV on average, or as much as their size. Of the 16 classical barriers on the curves, 8 were under 0.1 eV, and the rest were 0.12 to 2.3 eV. So a high barrier or a small cross-section here doesn't show that the real capture is slow."}, "known_error": "A random sample, of 69 levels of 25 defects, was repeated in HSE06 in a cell about twice as large, at one k-point. In gaps over 2 eV the levels moved by 0.3% of the gap on average, the relaxation energies by 1.5% of their mean and the barriers by 5% of theirs. In narrower gaps those were 1.3%, 7% and 27%, the last mostly in a few cases. Cross-sections typically moved under twofold, but at worst by over 10⁵ (in Ge). By the later, fuller set of those repeats, about one in nine distances between the minima, and one in seven Huang–Rhys factors, moved by 10% or more. Searching 26 crossings in all coordinates changed their barriers by about 20% of their mean, and lowered 5 by over 0.1 eV. In a small cell, VASP's HSE06 repeated 172 sums of the two relaxation energies to 0.3% of their mean in the wider gaps, and to 0.5% in the narrower. In one more it ended in another electronic state, and was 55% higher. A barrier that rests on an extended curve is rough. Searching 61 defects again, with three times the random moves, found a lower state at 7 of their 183 stable charges (4%).", "definitions": "Q is the mass-weighted distance along the straight line from the higher charge's minimum (x = 0) to the lower's (x = 1). A charge's relaxation energy is its energy at the other's structure above its own minimum. Its phonon energy is from the cell's curvature along Q about that minimum, and its Huang–Rhys factor counts the phonons in its relaxation. A barrier on the curves is the least classical energy at which the two states meet, with the carrier at its band's edge. Tunnelling or a crossing off the line can make a real activation energy far lower, and a repulsive centre's field adds to it. Marcus's is (released − λ)²/4λ, for the mean relaxation energy λ, where the two are within twofold. A capture is inverted if it releases more than the final charge's relaxation energy. Light's energies are vertical ones, between the level and that band's edge. They're given where they lie in the gap and both charges keep the carrier on the defect, and don't show that it glows. A width is at half height, for a Gaussian. It takes one vibration along the line for all those in the cell, and so is narrower than they would give wherever soft and stiff ones both take part. A cross-section is for direct capture by many phonons alone, into one final structure, and is the coefficient over √(3kT/m), with the density-of-states mass. It leaves out capture through excited or hydrogen-like states, other vibrations, Auger capture and light, so a real one can be far larger. The carrier is taken to be in its band, though many oxides trap holes by themselves. A host's atom between the sites, with an empty site beside it, has sometimes just swung aside by about 1 Å, with its bonds whole. A small v is a vacancy.", "notes_with_values_in_HSE06_unless_they_name_another_method": ["In this host HSE06 traps a hole with no defect, about 0.24 eV from its band's edge. So a defect binds one only by as much as its level is deeper than that.", "Some of these results are doubtful; see the notes after them."], "band_gap_eV": {"HSE06": 4.21, "DD-r²SCAN": 5.54, "HISS": 5.39, "r²SCAN": 3.02}, "level_above_valence_band_eV": {"HSE06": 3.58, "DD-r²SCAN": 4.31, "HISS": 4.35, "r²SCAN": 2.6}, "distance_between_the_minima_u½Å": {"HSE06": 3.0, "DD-r²SCAN": 3.09, "HISS": 3.12, "r²SCAN": 2.95}, "longest_move_of_an_atom_Å": {"HSE06": 0.2, "DD-r²SCAN": 0.2, "HISS": 0.21, "r²SCAN": 0.2}, "part_of_each_relaxation_energy_from_ions_beyond_the_cell_eV": 0.3, "states": [{"charge": 3, "net_spin_μB": 0, "structure_in_HSE06": "One Ga lies between the sites, with 4 O at 1.77 to 1.96 Å. One In lies on a 6-fold site of Ga, with 6 O at 2.06 to 2.22 Å. One Ga lies between the sites, with 4 O at 1.80 to 1.87 Å and 1 Ga at 2.59 Å. A 6-fold site of Ga is empty, 1.27 Å from the Ga, 4.97 Å from the In and 1.59 Å from the Ga.", "relaxation_energy_eV": {"HSE06": 1.57, "DD-r²SCAN": 1.74, "HISS": 1.82, "r²SCAN": 1.4}, "phonon_energy_meV": {"HSE06": 34, "DD-r²SCAN": 35, "HISS": 36, "r²SCAN": 32}, "Huang_Rhys_factor": {"HSE06": 41.0, "DD-r²SCAN": 45.0, "HISS": 46.0, "r²SCAN": 38.0}}, {"charge": 2, "net_spin_μB": 1, "structure_in_HSE06": "One Ga lies between the sites, with 4 O at 1.82 to 2.11 Å and 1 Ga at 2.48 Å. One In lies on a 6-fold site of Ga, with 6 O at 2.07 to 2.21 Å. One Ga lies between the sites, with 4 O at 1.85 to 1.98 Å and 1 Ga at 2.48 Å. A 6-fold site of Ga is empty, 1.08 Å from the Ga, 4.91 Å from the In and 1.40 Å from the Ga.", "relaxation_is_a_rough_one_from_an_extended_curve_in": "HSE06, DD-r²SCAN, HISS and r²SCAN", "relaxation_energy_eV": {"HSE06": 1.46, "DD-r²SCAN": 1.49, "HISS": 1.62, "r²SCAN": 1.21}, "phonon_energy_meV": {"HSE06": 34, "DD-r²SCAN": 38, "HISS": 39, "r²SCAN": 30}, "Huang_Rhys_factor": {"HSE06": 37.0, "DD-r²SCAN": 35.0, "HISS": 38.0, "r²SCAN": 34.0}}], "electron_capture": {"reaction": "In_Ga–Ga_i(+3) + e⁻ → In_Ga–Ga_i(+2)", "centre": "attractive", "energy_released_eV": {"HSE06": 0.63, "DD-r²SCAN": 1.23, "HISS": 1.04, "r²SCAN": 0.42}, "barrier_rests_on_an_extended_curve_in": "HSE06, DD-r²SCAN, HISS and r²SCAN", "barrier_on_the_curves_eV": {"DD-r²SCAN": 0.01, "HISS": 0.06}, "Marcus's_barrier_eV": {"HSE06": 0.13, "DD-r²SCAN": 0.02, "HISS": 0.07, "r²SCAN": 0.15}, "absorbed_light_that_frees_the_carrier_eV": {"HSE06": 2.2, "DD-r²SCAN": 2.97, "HISS": 2.85, "r²SCAN": 1.82}, "doubts_on_the_cross_section": "A value over 1.6e-13 cm² passes what s-wave scattering allows at 300 K, so it only shows that the capture is very fast.", "direct_multiphonon_cross_section_at_300_K_cm²": {"HSE06": 2.6e-13, "DD-r²SCAN": 1.6e-11, "HISS": 3.1e-12, "r²SCAN": 1.7e-13}, "its_range_among_the_hybrids_in_decades": 1.8, "in_HSE06": {"coupling_eV_per_u½Å": 0.34, "coupling_taken_at": "In_Ga–Ga_i(+2)", "Sommerfeld_factor_at_300_K": 23.0, "coefficient_at_300_K_cm³_per_s": 5.9e-06, "cross_section_cm²": {"150 K": 9.4e-14, "450 K": 4.4e-13}, "its_activation_energy_near_300_K_eV": 0.04}}, "hole_capture": {"reaction": "In_Ga–Ga_i(+2) + h⁺ → In_Ga–Ga_i(+3)", "centre": "repulsive", "energy_released_eV": {"HSE06": 3.58, "DD-r²SCAN": 4.31, "HISS": 4.35, "r²SCAN": 2.6}, "Marcus's_barrier_eV": {"HSE06": 0.7, "DD-r²SCAN": 1.12, "HISS": 1.01, "r²SCAN": 0.32}, "emitted_light_eV": {"HSE06": 2.01, "DD-r²SCAN": 2.57, "HISS": 2.54, "r²SCAN": 1.2}, "its_width_at_0_K_eV": {"HSE06": 0.62, "DD-r²SCAN": 0.64, "HISS": 0.65, "r²SCAN": 0.59}, "doubts_on_the_cross_section": "The coupling along the line is very weak, as it is where symmetry forbids it, so other vibrations, or a band just past the edge, may carry the capture. A point charge overstates the repulsion of so heavy or weakly screened a carrier.", "direct_multiphonon_cross_section_at_300_K_cm²": {"HSE06": "under 1e-24", "DD-r²SCAN": "under 1e-24", "HISS": "under 1e-24", "r²SCAN": "under 1e-24"}, "in_HSE06": {"coupling_eV_per_u½Å": 0.0016, "coupling_taken_at": "In_Ga–Ga_i(+2)", "Sommerfeld_factor_at_300_K": 2.8e-09}}, "agreement_between_methods": {"the_level_lies": {"in the gap's upper half": "HSE06, DD-r²SCAN, HISS and r²SCAN"}, "the_lower_barrier_on_the_curves_is": {"the electron's": "HSE06, DD-r²SCAN, HISS and r²SCAN"}, "the_electron's_capture_is": {"not inverted": "HSE06, DD-r²SCAN, HISS and r²SCAN"}, "the_hole's_capture_is": {"inverted": "HSE06, DD-r²SCAN, HISS and r²SCAN"}, "range_of_λ_among_the_hybrids_as_percent_of_its_mean": 13}, "atoms_in_HSE06": {"orbital_that_takes_the_carrier": "By Löwdin's projections at x = 0.75 and one k-point, which can make like atoms differ, it has 25% on Ga2 (mostly p), 15% on Ga1 (mostly p), 7% on O3 (mostly p), 7% on O2 (mostly p), 6% on O5 (mostly p) and 6% on O4 (mostly p), and 7% on the half of the atoms that is furthest from the defect.", "bonds_and_near_distances_that_change_most_Å_from_+3_to_+2": ["Ga2–Ga1 2.863 → 2.478", "Ga2–O8 1.959 → 2.111", "O7–Ga1 1.875 → 1.978", "O5–Ga2 1.832 → 1.896", "Ga2–O4 1.831 → 1.894", "Ga3–Ga1 2.591 → 2.645"], "columns": "atom | place at x = 0, in Å from the defect's middle | move to x = 1, in Å | moments at x = 0 and 1, in μB | Bader charges likewise", "nearest_atoms": ["In1 | -2.29 1.16 2.60 | 0.03 -0.01 -0.04 | 0.00 0.00 | 2.02 2.02", "Ga1 | -0.35 -0.40 0.11 | 0.14 0.00 -0.13 | 0.00 0.19 | 1.91 1.69", "Ga2 | 1.80 -0.38 -1.78 | -0.15 0.00 0.12 | 0.00 0.26 | 1.93 1.60", "O1 | 2.93 -0.38 -0.41 | 0.07 0.00 -0.04 | 0.00 0.06 | -1.31 -1.33", "O2 | 0.56 -1.94 0.35 | -0.12 -0.14 0.07 | 0.00 0.08 | -1.32 -1.32", "O3 | 0.51 1.17 0.37 | -0.12 0.14 0.07 | 0.00 0.08 | -1.32 -1.32", "O4 | 1.06 -1.94 -2.39 | -0.01 -0.06 -0.04 | 0.00 0.06 | -1.32 -1.33", "O5 | 1.05 1.17 -2.39 | -0.01 0.07 -0.04 | 0.00 0.06 | -1.32 -1.33", "O6 | -1.22 -0.39 -1.53 | -0.06 0.00 -0.06 | 0.00 0.07 | -1.34 -1.35", "O7 | -1.89 -0.49 1.17 | 0.09 0.00 -0.02 | 0.00 0.00 | -1.35 -1.35", "O8 | 3.11 -0.38 -3.23 | -0.01 0.00 0.05 | 0.00 0.00 | -1.35 -1.35", "O9 | -4.31 1.12 2.20 | 0.02 0.00 0.00 | 0.00 0.00 | -1.33 -1.33", "O10 | -1.87 2.79 1.38 | -0.03 0.02 0.00 | 0.00 0.00 | -1.32 -1.32", "O11 | -0.29 1.12 3.36 | 0.00 0.01 0.03 | 0.00 0.00 | -1.34 -1.34", "Ga3 | -2.86 -0.41 -0.51 | 0.05 0.00 0.04 | 0.00 0.01 | 1.96 1.96"]}, "curves_in_HSE06": {"columns": "x | Q in u½Å | the cell's energy in eV above its own minimum, of In_Ga–Ga_i(+3) | of In_Ga–Ga_i(+2). Brackets mark a point that the curve leaves out, as one charge's electrons are changing their state there or before it, and a dash one that wasn't obtained.", "points": ["-1.43 | -4.28 | 2.612 | (3.000)", "-1.06 | -3.17 | 1.407 | (1.802)", "-0.69 | -2.09 | 0.603 | (0.997)", "-0.34 | -1.01 | 0.139 | (0.518)", "0.00 | 0.00 | 0.000 | (0.327)", "0.25 | 0.75 | 0.078 | (0.284)", "0.50 | 1.50 | 0.313 | (0.205)", "0.75 | 2.25 | 0.709 | 0.069", "1.00 | 3.00 | 1.271 | 0.000", "1.38 | 4.13 | 2.450 | 0.216", "1.62 | 4.86 | 3.421 | 0.619", "1.90 | 5.72 | 4.816 | 1.421", "2.19 | 6.57 | 6.503 | 2.629"]}, "host_crystal": {"primitive_cell_Å": ["0.0000 3.0398 0.0000", "-1.3888 0.0000 5.6410", "6.1283 -1.5199 0.0022"], "supercell_matrix": [[-2, -2, -1], [-4, 1, 0], [1, -1, -2]], "nearest_image_Å": 12.6, "means_over_directions_in_r²SCAN": {"optical_permittivity": 3.78, "static_permittivity": 11.0, "mean_longitudinal_optical_phonon_meV": 80}, "masses_of_one_band_and_valley_in_HSE06": {"electron": {"density_of_states": 0.27, "harmonic_mean": 0.27}, "hole": {"density_of_states": 3.7, "harmonic_mean": 3.6}}}, "notes_on_the_results": {"notes_with_values_in_HSE06_unless_they_name_another_method": ["This In_Ga–Ga_i(+3) lies 0.08 eV above the lowest that was found at that charge, and so is metastable. The level between the two charges' lowest states is at 3.65 eV from the valence band's edge.", "In_Ga–Ga_i(+2) is never the lowest charge (a negative U), by at least 0.11 eV: +3 and +1 are equal at 3.55 eV from the valence band's edge."]}, "run_times": ["HSE06 relaxation and search for lower electronic states in our DFT code, 4 runs (171 atoms): 21 to 32 s each on one H100.", "HSE06 in our DFT code: both charges' relaxations, the points of both curves, and the searches for lower electronic states (171 atoms): 202 s on one H100.", "HSE06 relaxation of the perfect supercell, and band edges in the primitive cell, in our DFT code (170 atoms): 19 s on one H200.", "HSE06 electron–phonon couplings with the band edges in our DFT code (171 atoms): 122 s on one H100.", "DD-r²SCAN in our DFT code: both charges' relaxations, the points of both curves, and the searches for lower electronic states (171 atoms): 266 s on one H100.", "DD-r²SCAN relaxation of the perfect supercell, and band edges in the primitive cell, in our DFT code (170 atoms): 17 s on one H200.", "HISS in our DFT code: both charges' relaxations, the points of both curves, and the searches for lower electronic states (171 atoms): 283 s on one H100.", "HISS relaxation of the perfect supercell, and band edges in the primitive cell, in our DFT code (170 atoms): 51 s on one H200.", "r²SCAN in our DFT code: both charges' relaxations, the points of both curves, and the searches for lower electronic states (171 atoms): 1,052 s on 32 vCPUs (AMD EPYC 9755).", "r²SCAN relaxation of the perfect supercell, and band edges in the primitive cell, in our DFT code (170 atoms): 20 s on 32 vCPUs (AMD EPYC)."]}